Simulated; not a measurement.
{"formula": "Mg8Ir4B", "space_group": "Fd-3m", "property": "electric field gradients and quadrupole couplings", "method": {"name": "r²SCAN", "program": "dft", "known_error": "These runs use's own PAW data, which differ from the ground state's."}, "notes": ["The gradients are for atoms at rest. Vzz is the tensor's principal value of largest size. A coupling is the size of eQVzz/h, for the isotope's tabulated quadrupole moment Q (Stone, IAEA, INDC(NDS)-0833, 2021). A site's number counts its element's sites in the structure's order.", "Spin–orbit coupling is left out, which can move the gradients at and beside Ir. In our tests it moved some heavy elements' by next to nothing, and Bi's in Bi₂Se₃ by over half."], "caution": "Some of these results are doubtful; see the notes after them.", "structure": {"origin_choice": 2, "cell": {"a": 12.157}, "sites": [["Mg", "16c", 0, 0, 0], ["Mg", "48f", 0.4195, 0.125, 0.125], ["Ir", "32e", 0.2224, 0.2224, 0.2224], ["B", "8a", 0.125, 0.125, 0.125]], "relaxed_in": "r²SCAN", "starting_structure": "a guess, made by putting other elements into another crystal's structure, and relaxing or resizing it with learned potentials"}, "values": {"sites": {"Mg1": {"Vzz_1e21_V_per_m2": -0.54, "asymmetry": 0.0, "isotope": "25Mg", "quadrupole_coupling_size_MHz": 2.61, "highest_NQR_line_MHz": 0.784}, "Mg2": {"Vzz_1e21_V_per_m2": -2.77, "asymmetry": 0.31, "isotope": "25Mg", "quadrupole_coupling_size_MHz": 13.3, "highest_NQR_line_MHz": 3.93}, "Ir": {"Vzz_1e21_V_per_m2": -10.9, "asymmetry": 0.0, "Vzz_axis": "along ⟨111⟩ (towards a neighbouring B)", "isotope": "191Ir", "quadrupole_coupling_size_MHz": 214, "highest_NQR_line_MHz": 107}, "B": {"Vzz_1e21_V_per_m2": 0.0}}}, "ground_state": {"method": "r²SCAN", "program": "dft", "energy_above_hull_meV_per_atom": 15, "magnetic_order": "none"}, "notes_on_the_results": {"notes": ["Among the atoms of Ir, Vzz lies along 4 different directions.", "By Löwdin's projections in the DFT code, Ir's d orbitals hold 8.65 electrons, and dxy + dx²−y² − (dxz + dyz)/2 − dz² is +0.28, with z along the axis of Vzz. These counts move charge from anions to cations, so they compare only between sites with like neighbours, and to about 0.03 electron. A positive imbalance makes Vzz more positive, but uneven p orbitals, which aren't counted, often outweigh it.", "The gradient at Ir is less sure than the known error says.", "At Mg1 and Mg2, a coarser mesh of k-points may change the gradient by up to a quarter, or by 0.04 × 10²¹ V/m² where it is small."]}, "run_times": {"this_property": ["r²SCAN single point with electric field gradients (26 atoms, 6×6×6 k-mesh): 66 s on 4 vCPUs (Intel Xeon).", "r²SCAN single point with electric field gradients on a coarser k-mesh as a check (26 atoms, 5×5×5 k-mesh): 18 s on 4 vCPUs (Intel Xeon).", "r²SCAN single point (26 atoms, 6×6×6 k-mesh): 18 s on 16 vCPUs (Intel Xeon).", "Together these used 10 vCPU-minutes."]}}